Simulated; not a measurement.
{"formula": "La3Pt2Sn4", "space_group": "C2/m", "property": "relaxed structure and formation energy", "method": {"name": "r²SCAN", "program": "dft", "known_error": "On alloys and other crystals with few anions or none in our tests, it missed measured formation enthalpies by 0.05 eV per atom and volumes by 1.5% on average. Its competing phases and elements may have used any of our builds. Put on one zero, their energies agreed within 0.13 meV per atom in nine of ten, but about one magnetic run in fifty ended in another state."}, "notes": ["DFT took every step of the relaxation. No distortion of lower symmetry was looked for, except any that an order of spins or orbitals brings, so the crystal may be unstable against one.", "The values with spin–orbit coupling rest on a further run, with no atom moved. All the others leave it out.", "The hull is built from a list of measured and predicted phases of these elements, in the same method. Most of those were relaxed by a learned potential and then loosely by DFT, which in a few left the potential's cell as it was.", "In our tests the cohesive energies of 22 transition metals missed by 0.4 eV per atom on average, and a compound carries its elements' errors in proportion.", "The states at the Fermi level are averaged over about 0.1 eV.", "A label such as La1 counts that element's sites, in the structure's order.", "The formation energy is relative to double hcp La, fcc Pt and grey Sn.", "Our list of phases has no other structure of this formula, so none was compared.", "r²SCAN puts grey tin, the reference for Sn, about 0.1 eV per atom too far below white tin, the metal (against the real difference in Mehl et al., arXiv:2010.07168). So a metal's formation energy can be about 0.1 eV too high for each Sn atom, as our fit to measured intermetallics also finds, with a wide scatter. That changes its energy above the hull only where elemental Sn is a competing phase."], "values": {"formation_energy_eV_per_atom": -0.987, "energy_above_hull_meV_per_atom": 36, "cohesive_energy_eV_per_atom": 5.01, "band_gap_eV": 0.0, "states_at_fermi_level_per_eV_per_atom": 0.44, "unenhanced_sommerfeld_coefficient_mJ_per_K2_per_mol_of_atoms": 1.03, "density_g_per_cm3": 8.63, "volume_Å3_per_atom": 27.41, "magnetic_order": "none", "formation_energy_with_spin_orbit_eV_per_atom": -0.978, "band_gap_with_spin_orbit_eV": 0.0, "states_at_fermi_level_with_spin_orbit_per_eV_per_atom": 0.44, "dimensions_of_bonding": 3, "is_polar": false, "nearest_neighbours_Å": {"Pt–Sn": 2.61, "La–Pt": 3.18}, "neighbours": {"La1": "4 Pt at 3.39 Å and 8 Sn (2 at 3.40, 2 at 3.45 and 4 at 3.59 Å)", "La2": "4 Pt (1 at 3.18, 1 at 3.39 and 2 at 3.76 Å) and 8 Sn at 3.36 to 3.76 Å", "Pt": "3 Sn (2 at 2.61 and 1 at 2.62 Å) and 6 La (1 at 3.18, 3 at 3.39 and 2 at 3.76 Å)", "Sn1": "2 Pt at 2.61 Å, 1 Sn at 2.87 Å and 6 La (2 at 3.38, 2 at 3.40 and 2 at 3.52 Å)", "Sn2": "1 Pt at 2.62 Å, 2 Sn at 2.89 Å and 6 La at 3.36 to 3.76 Å"}, "lowest_mixture_of_other_formulas": [{"formula": "LaPtSn", "space_group": "P-62m", "share_of_atoms": 0.5, "formation_energy_eV_per_atom": -1.159, "structure_is_from": "the Materials Project"}, {"formula": "La2Sn3", "space_group": "P-1", "share_of_atoms": 0.278, "formation_energy_eV_per_atom": -0.837, "structure_is_from": "the Materials Project"}, {"formula": "LaPtSn2", "space_group": "Immm", "share_of_atoms": 0.222, "formation_energy_eV_per_atom": -0.95, "structure_is_from": "Alexandria"}], "energy_above_that_mixture_meV_per_atom": 36}, "structure": {"cell": {"a": 11.959, "b": 4.7, "c": 9, "beta": 102.78}, "sites": [["La", "2a", 0, 0, 0], ["La", "4i", 0.3431, 0, 0.3429], ["Pt", "4i", 0.4084, 0, 0.7293], ["Sn", "4i", 0.0676, 0, 0.3868], ["Sn", "4i", 0.2675, 0, 0.9143]], "relaxed_in": "r²SCAN", "before_relaxation": {"source": "a guess, made by putting other elements into a known structure and scaling its cell", "space_group": "C2/m", "cell": {"a": 12.142, "b": 4.564, "c": 9.027, "beta": 99.72}, "sites": [["La", "2a", 0, 0, 0], ["La", "4i", 0.3344, 0, 0.3393], ["Pt", "4i", 0.3959, 0, 0.7233], ["Sn", "4i", 0.0557, 0, 0.385], ["Sn", "4i", 0.2712, 0, 0.9281]]}}, "notes_on_the_results": {"notes": ["No lower state came from starting with parallel spins."]}, "run_times": {"relaxation_and_ground_state": ["The learned potential PET-MAD, first guess at the structure, which DFT may not use (9 atoms): 12 s on 4 vCPUs (AMD EPYC).", "r²SCAN single point, 6 runs (9 atoms): from 12 s (192 k-points, light settings) to 24 s (50 k-points, spin-polarised) on 4 vCPUs (AMD EPYC), summing to 92 s.", "r²SCAN single point, 12 runs: from 7 s (9 atoms, 162 k-points, spin-polarised, light settings) to 36 s (18 atoms, 96 k-points, spin-polarised, light settings) on 16 vCPUs (AMD EPYC), summing to 2.8 min.", "r²SCAN relaxation, 2 runs (9 atoms, 192 k-points): 10 s (5 steps) and 27 s (8 steps) on 16 vCPUs (AMD EPYC).", "r²SCAN relaxation (9 atoms, 60 k-points, 6 steps): 23 s on 4 vCPUs (AMD EPYC).", "r²SCAN single point with band energies (9 atoms, 200 k-points, bands at 282 k-points): 19 s on 16 vCPUs (AMD EPYC).", "r²SCAN single point with density of states (9 atoms, 100 k-points, 800-point k-mesh for the density of states): 13 s on 16 vCPUs (AMD EPYC).", "r²SCAN+SOC single point with density of states (9 atoms, 100 k-points, 800-point k-mesh for the density of states): 47 s on 16 vCPUs (AMD EPYC).", "Together these used 84 vCPU-minutes."]}}